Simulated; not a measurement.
{"formula": "PtTe", "space_group": "R-3m", "property": "relaxed structure and ground state", "method": {"name": "AM05", "program": "VASP 6.6.1", "in_general": "The crystal is relaxed with density functional theory in VASP, a plane-wave PAW code, using AM05, a GGA functional, with spin. DFT starts from a learned potential's guess (PET-MAD or PET-OMat) where that lies near the starting structure, and from the starting structure too where the guess goes far. A few collinear magnetic orders are tried wherever a moment survives, and the relaxation keeps the starting symmetry unless such an order lowers it. All this is at 0 K, for perfectly ordered crystals, without zero-point energy, spin–orbit coupling, a Hubbard U or long-range dispersion forces. VASP gives the energies, forces and stresses, and our own optimiser moves the atoms and the cell, with the stress corrected for the finite cutoff."}, "structure": {"cell": {"a": 3.965, "c": 19.981}, "sites": [["Pt", "6c", 0, 0, 0.1306], ["Te", "6c", 0, 0, 0.403]], "relaxed_in": "AM05", "starting_structure": "a measured one from the Crystallography Open Database", "before_relaxation": {"space_group": "R-3m", "cell": {"a": 3.963, "c": 19.98}, "sites": [["Pt", "6c", 0, 0, 0.13], ["Te", "6c", 0, 0, 0.402]]}}, "values": {"volume_Å3_per_atom": 22.67, "density_g_per_cm3": 11.82, "formation_energy_eV_per_atom": -0.332, "band_gap_eV": 0.0, "magnetic_order": "none"}, "measured": ["Measured at an unlisted temperature: a = 3.963 Å and c = 19.980 Å (Zeitschrift für Kristallographie 193, 217, 1990; COD 8104022). The relaxed volume is 0.1% larger. In the measured cell, the relaxed fractional coordinates put every atom within 0.02 Å of its measured place."], "notes_on_the_results": {"notes": ["Relaxed PtTe: space group R-3m, 4 atoms in the primitive cell, 22.67 Å³ per atom, 11.82 g/cm³", "Neighbours: Pt has 3 Te at 2.59 Å and 3 Pt at 2.70 Å. Te has 3 Pt at 2.59 Å.", "The strongest bonds, judged by their lengths, form layers, and the shortest contact between those is Te–Te at 3.61 Å.", "Formation energy: −0.332 eV per atom, from fcc Pt (space group Fm-3m) and trigonal Te (space group P3_121).", "Magnetism: no moments. No lower state came from starting with parallel spins.", "Band gap (AM05): none, so it is a metal. The density of states at the Fermi level, averaged over about 0.1 eV, is 0.47 per eV per atom."]}, "run_times": {"this_calculation": ["VASP, AM05 single point, 3 runs (4 atoms, light settings): from 12 s (256 k-points) to 21 s (256 k-points, spin-polarised) on 16 vCPUs (Intel Xeon), summing to 48 s.", "The learned potential PET-OMat, finite-difference Hessian to precondition DFT's relaxation, 2 runs (4 atoms): 11 to 17 s each on 4 vCPUs (AMD EPYC).", "VASP, AM05 relaxation, 2 runs (4 atoms): 80 s (1,323 k-points, 3 steps) and 99 s (242 k-points, 4 steps) on 16 vCPUs.", "VASP, AM05 single point with band energies (4 atoms, 500 k-points, bands at 150 k-points): 66 s on 16 vCPUs (AMD EPYC).", "Together these used 80 vCPU-minutes."]}}